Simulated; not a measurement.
{"formula": "BiSbTe3", "space_group": "P2/m", "property": "core-level binding energy in X-ray photoemission", "of": {"line": "Bi 4f7/2"}, "method": {"name": "HSE06 without the valence electrons' spin–orbit coupling, with a core electron taken out of one atom in a supercell of 40 atoms, and the valence electrons relaxed (ΔSCF)", "program": "dft", "known_error": "In our tests without moments, this calculation in HSE06 put 15 measured lines of elements past Ti too low by 0.4 to 2.8 eV, so only differences between one element's crystals should be set against measurements."}, "notes": ["The hole leaves the supercell charged. The DFT code adds 0.06 eV for its periodic images, with the electrons' permittivity of 20.7 to 33.9 that it gives in r²SCAN.", "Counted from the valence band's top, an energy tells as much of that top as of the atom's charge, and a spectrum that is counted from the Fermi level would lie higher.", "If the valence band's top is mainly of the p states of Te, spin–orbit coupling would raise it, and the energy with it, by tenths of an eV.", "The energies are the calculation's own, with no measured line to set their scale. In the supercell, the DFT code's search for a lower state of the electrons was off. Satellites, vibrations and surfaces are left out.", "The remaining notes are on the crystal's structure and ground state.", "The ground state's two gaps alone don't show whether spin–orbit coupling has inverted the bands.", "Without spin–orbit coupling, the gap in r²SCAN+rVV10 of a compound of Pb, Bi or Po can be far wider than the real one, as it is in PbTe and Bi₂Te₃.", "With spin–orbit coupling a gap in r²SCAN+rVV10 is usually too narrow, unless the bands are inverted, so it needn't be nearer the real one than the gap without."], "values": {"binding_energy_from_the_valence_band_top_eV": 156.38, "counted_from": "the valence band's top"}, "structure": {"cell": {"a": 7.521, "b": 4.338, "c": 10.715, "beta": 103.49}, "sites": [["Bi", "2m", 0.3964, 0, 0.1946], ["Sb", "2n", 0.1015, 0.5, 0.8087], ["Te", "1a", 0, 0, 0], ["Te", "1e", 0.5, 0.5, 0], ["Te", "2m", 0.207, 0, 0.6467], ["Te", "2n", 0.2762, 0.5, 0.3593]], "relaxed_in": "r²SCAN+rVV10", "starting_structure": "an ordered model of a disordered alloy, made by putting other elements into a structure from the Materials Project or the Crystallography Open Database and relaxing it with the learned potential PET-OMat"}, "ground_state": {"method": "r²SCAN+rVV10", "program": "dft", "energy_above_hull_meV_per_atom": 0, "magnetic_order": "none"}, "notes_on_the_results": {"notes": ["The same calculation in plain r²SCAN gives 157.72 eV. Part of that difference is the core's own, and alike in all of the element's crystals."]}, "run_times": {"this_property": ["HSE06 single point (10 atoms, 36 k-points): 26 s on 16 vCPUs (AMD EPYC).", "r²SCAN DFPT permittivity and Born charges with their ground state (10 atoms, 96 k-points, 675-point k-mesh for the density and further k-points of its own for the field's response): 5.7 min on 16 vCPUs (AMD EPYC).", "pydefect, image-charge correction: 2 s on 4 vCPUs (Intel Xeon).", "HSE06 ΔSCF core-level binding energy from a ground state and a spin-polarised core-hole run (40 atoms, 9 k-points): 41 min on 32 vCPUs (Intel Xeon).", "r²SCAN+rVV10 single point (10 atoms, 36 k-points): 9 s on 4 vCPUs (AMD EPYC).", "r²SCAN single point (10 atoms, 36 k-points): 14 s on 4 vCPUs (AMD EPYC).", "r²SCAN ΔSCF core-level binding energy from a ground state and a spin-polarised core-hole run (40 atoms, 9 k-points): 2.1 min on 16 vCPUs (AMD EPYC).", "Together these used 24 vCPU-hours."]}}